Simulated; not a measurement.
{"film": "Rh", "face": "Rh(100)", "precursor": "Rh(acac)(cod)", "co_reactants": ["Al(CH3)3"], "abbreviations": {"Hacac": "acetylacetone (enol), C5H8O2", "acac": "acetylacetonate, C5H7O2", "cod": "1,5-cyclooctadiene, C8H12"}, "about": "A calculated cycle of thermal atomic layer deposition (ALD), in growth on one face of the film itself, so it says nothing of nucleation on another material. Its values are calculated, and use a measurement only where they say so. The precursor and the process may never have been tried, and volatility wasn't calculated. * marks an adsorbed species, (g) a gas and (s) a solid. Formulas show which atoms are joined, and no multiple bonds.", "caveat": "In rev-vdW-DF2's tests of this slab with Cl, CO and an adatom, a finer k-mesh than the energies' moved an energy of adsorption by up to 0.01 eV (0.6%), a wider cell (where the site was the same) by 0.007 eV (0.4%), and more held layers by 0.02 eV (1.1%), where the percentages are of those energies' mean size.", "series": ["Thermal ALD on Rh(100) with Al(CH3)3, in which the metal's precursor changes", "Thermal ALD on Rh(100) from Rh(acac)(cod), in which the co-reactant changes", "Thermal ALD from Rh(acac)(cod) and Al(CH3)3, in which the film or its face changes"], "conditions": "Rh(acac)(cod) at 10 Pa for 2 s, then Al(CH3)3 at 100 Pa for 10 s, each followed by 5 s in vacuum. Single Al(CH3)3 units are in equilibrium with larger molecules, which are taken to land as such units with no barrier.", "method": {"slab": "The slab was cut from the crystal at rev-vdW-DF2's lattice (a = 3.811 Å), and is 7.6 Å thick, with its lowest 60% of atoms held. In rev-vdW-DF2 its surface energy is 14% above that of the lowest face that was tried, (111).", "dft": "Plane-wave PAW DFT in our DFT code. Each adsorbed fragment and each step was calculated alone on a slab about 11 to 14 Å wide. Learned potentials proposed poses and paths, and rev-vdW-DF2 gave the structures and the adsorbates' harmonic vibrations. r²SCAN+rVV10, optB88-vdW and RPBE are single points on those. optB88-vdW is close kin to rev-vdW-DF2, so their agreement shows little. RPBE has no dispersion, and can leave a molecule unbound on those structures, which acts as a false barrier to its landing, so its kinetics means little for bulky precursors.", "network": "The steps were listed by rule: the loss of each ligand, the scissions of small fragments, chosen transfers of H and of ligands, and the ways to volatile products. A step outside that list may be faster. A metal complex or silane that any of our cycles doses is taken only in the pose in which it lands, even where a step makes it on the face. Some have a form that is lower by 0.2 to about 2 eV, so such a step can be far too slow. A larger ligand breaks down only by the one or two routes that a rough search with the learned potential PET-MAD found easiest, and takes H in one order. That choice matters: for one Ru precursor, adding other cycles' carbon fragments cut the growth 7 to 600 times, and the precursor's own deposition thousands of times. The co-reactant by itself runs on all this cycle's steps, which depend on the precursor's ligands, so its own deposit, and whether growth counts as self-limited, can differ greatly between cycles on one face.", "rates": "Harmonic transition-state theory, on the adsorbates' own modes less a saddle's lowest, with those under 50 cm⁻¹ raised to that, and ideal gases with their full entropy. There's no tunnelling, and equivalent paths count once. Diffusion and a molecule's landing in its adsorbed state are assumed to have no barrier. An atom joins or leaves a solid, with no barrier, as a bare adatom. On a flat face a lone one usually lies well above the solid, so the last ligand may leave more easily at a real step or island. A metal atom can also do so with one of the face's O, as at a kink, and in a further run with one halogen. Either can give etching, which may or may not be real. Where DFT's layers of a compound film's own elements, or of Al or Zn, gather into islands, atoms also pass straight between those and the solids, which can speed etching as well as growth, though a step's values are a lone adatom's. Other atoms first have to leave theirs.", "simulation": "Our own mean-field rate equations, with 15 sites a nm² and nothing fitted to measurements, ran from the clean face for up to 100 cycles. Residues can go on building up for thousands, so even a growth that isn't marked as still changing may later fall, or stop. By-products never return, one with a metal, Si or B but no C or H leaves no faster than its vapour pressure in that functional allows (where it isn't also a reactant, and the calculated solids and 100 Pa of O2 can make it up; RPBE's is often many powers of ten above the others', and can give false etching), and the face keeps its structure. In a cycle, residues stay on top and block the face, and a solid that their chemical potentials favour is only noted. The precursor was also run by itself, on the steps that all its cycles on this face share, and once more with its metal's carbides, nitrides, oxides and phosphides free to grow and one atomic layer of the film within reach. Any carbon of its own can also become graphite, with no barrier, in a third such run, and in no other. In those three its own O, and its N except on a nitride, are crowded as its other fragments are. No other solid has a surface of its own, so the model can miss the growth of an oxide that ends a real window. The cycles ended sooner only where they repeated exactly, or were very slow to integrate. Any others are marked as still changing if their deposit varied by over 5% plus 0.005 atoms a nm² in the last 30, unless they swing. A swing's mean can depend on the time steps. Bare foreign adatoms that are under 1e-20 a site name no solid, unless the face also holds islands of them, or bare carbon chains.", "crowding": "A fragment's binding weakens as in DFT's layers of it, or of one with the same two or more atoms other than H, and steeply beyond the densest, which a small cell can make too sharp for a large ligand. Any other, and NH3, is raised by the layer's spreading pressure times its van der Waals footprint, and if it's volatile by at most its binding. Any attraction in DFT's layers is left out, unless single atoms gather into islands. A gas with a calculated vapour pressure counts as volatile above 1e-4 Pa, a sharp switch that can itself start or stop the growth. Only this cycle's own layers lend their curves, so another cycle on this face may crowd the same fragment differently. A molecule that may lie on top of the layer takes almost no room, so one that evaporates slowly can pile up past a layer. A metal complex's saddle is raised as its reactants are, and any other by the mean of its two sides. There are no hydrogen bonds between unlike species, so NH3 and H2O are hindered too much. In 5678 of our rev-vdW-DF2 calculations of a fragment or a saddle in a layer of another, made after this rule was chosen, the mean rise was 0.52 eV, and 0.80 eV by this rule, whose mean error was 0.50 eV (77% of the rises' mean size). 40% of those layers were of O, CO, Cl or F, and 75% on pure metals. A full layer can jam, since a step's products need their whole size in it, which can give a false lack of growth. Growth can be very sensitive to those sizes: making one residue 7% smaller cut one cycle's a hundredfold, and giving fragments that differ only in H their own sizes, in place of one, moved some onsets by over 200 K, in several functionals alike. The model also assumes that H crowds only H, that bare metal atoms crowd only each other, that a co-reactant's own O, N, halogen, Si, B, Al or Zn species crowd only each other (but for O beside a halide or oxide precursor), and that all the rest crowd each other. In DFT's layers those groups do crowd each other. The assumption stands in for a real layer's defects and for reactions on top of it, so the groups' amounts can add up to more than a real face holds. One further run has a single group. Where a layer was calculated in two cells, and its lone fragment binds more strongly in the wider one than in the narrower, that gain is left out, as is any smaller repulsion."}, "checks_against_measurements": ["This model missed our pass mark against published processes (70% of each outcome right, and temperatures within 50 K, better than guessing their median and 75% in order). So did an earlier version, whose cases guided its changes. It ran at its own doses, on flat faces, and is fitted to no case, but wasn't built blind to any. Growth counted, self-limited or not, at any temperature that the paper tried, unless one foreign solid stayed favoured. The figures are rev-vdW-DF2's. Its new cases are too few for a pass. Of 6 processes that grew the metal, it grew it in 3, but all of those are just old cases with one more dose. In 6 that grew an oxide or a nitride, it grew no metal, but nothing else either. For 7 precursors, its temperatures of decomposition were a mean 219 K from the published ones (42% of the absolute temperature; +162 K with its sign), or 120 K (23%; +40 K) if their carbon can become graphite, against 85 K for guessing their median. Many of the published ones are only upper bounds, and one is disputed. On the old cases, which are no test of the changes, it grew the metal in 19 of the 24 that did (RPBE in 4, and rev-vdW-DF2 in 2 if every adsorbate crowds every other), and wrongly in 3 of the 11 that didn't. It was off by 78 K (16%; +58 K) in 18 lowest reported temperatures of growth, against 47 K for guessing, and by 267 K (50%; +255 K) in 8 of decomposition, or 126 K (24%; +37 K) with graphite, against 86 K. Temperatures outside 50 to 650 °C count as those ends, and without graphite 9 of the 15 precursors didn't decompose below 650 °C. Most of the processes that grew the metal burn the ligands of Ru, Rh or Ir, and none confirms the model's growth from a chloride, or of a silicide or an aluminide.", "The model also missed our pass mark on published processes for Co, Cu, Ni, Pt, W and four nitrides, with no silicide or aluminide among them. They were listed beforehand, but the model was then changed after runs on closely related cycles, and a few weren't calculated. In rev-vdW-DF2 it grew the metal in 13 of 15 that did (7 if every adsorbate crowds every other, and 4 in RPBE), though two of those were only a Cu precursor's own decomposition. The count stayed at 13 until more of nitrogen's steps were added, which made it 14, but that came after these results had been seen, so the gain is no test. It grew the metal in just 2 of 12 more that had been set aside as poorer tests. It grew a conducting nitride in 2 of 10 that did, and only from 450 °C. Of 28 that gave an oxide, another nitride or nothing, it wrongly grew the conductor in 11 (4 with that crowding), and nothing in 14. With O₂ or O₃ as the only co-reactant, all 12 processes of Co, Cu, Ni and W really gave oxides, but it gave the metal in 7. It was off by a mean 122 K (23% of the absolute temperature; +89 K with its sign) in 11 lowest reported temperatures of growth, most of all on the nitrides, against 79 K for guessing their median. In 11 temperatures of decomposition, many only bounds and none on Cu or Ni, it was off by 264 K (51%; +264 K), or 135 K (26%; +84 K) with graphite, against 66 K. Those figures count as 650 °C the 2 that didn't grow below that, and the 7 that didn't decompose (1 with graphite).", "Against the tabulated enthalpies of 26 whole reactions of 12 precursors (halides, carbonyls and RuO₄), for each molecule of precursor, the mean absolute error was 1.57 eV (47% of the mean size) in rev-vdW-DF2, 1.59 (47%) in r²SCAN+rVV10, 1.94 (57%) in optB88-vdW and 1.76 (52%) in RPBE. Every one was too far uphill in every method, so the methods' spread doesn't show this error. VASP repeated three of them in all but RPBE, and was a further 0.05 to 0.36 eV uphill (2% to 13% of the error). In rev-vdW-DF2, 93 differences between them of over 0.3 eV (5.1 on average) were 15% off, and 95% had the right sign. So rev-vdW-DF2 missed our pass mark (0.5 eV and 15%). For 3 that burn two precursors' ligands, the mean absolute error was 5.53 eV (8.9% of the mean size) in rev-vdW-DF2, 4.46 (7.1%) in r²SCAN+rVV10, 5.67 (9.1%) in optB88-vdW and 4.88 (7.8%) in RPBE. So rev-vdW-DF2 missed our pass mark (the same).", "Against 15 barriers of small molecules on Ru, Rh, Ir and NiAl, derived from measurements (three are those of functionals that match molecular beams, one of them RPBE), the mean absolute error was 0.41 eV (46% of the mean size) in rev-vdW-DF2, 0.50 (55%) in r²SCAN+rVV10, 0.35 (39%) in optB88-vdW and 0.16 (18%) in RPBE. On average rev-vdW-DF2 put the 7 from the gas 0.56 eV (77%) too low, the 5 splittings on the surface 0.29 eV (31%) too low and the 3 recombinations 0.28 eV (22%) too high. In rev-vdW-DF2, 29 differences between them of over 0.2 eV (0.87 on average) were 58% off, and 86% had the right sign. So rev-vdW-DF2 missed our pass mark (0.2 eV and 25%, with differences under 50% off and 85% right in sign). RPBE met it. Trends between faces are barely tested. No measured case had a halogen, a precursor or a large ligand, or was on Mo or a silicide.", "Against 9 binding energies of H, O and small molecules on Ru, Rh and Ir, derived from measurements, the mean absolute error was 0.33 eV (29% of the mean size) in rev-vdW-DF2, 0.49 (43%) in r²SCAN+rVV10, 0.33 (29%) in optB88-vdW and 0.29 (25%) in RPBE. In rev-vdW-DF2, all of them were too strong. RPBE's error is mostly that of NH₃ and two alkanes, which it binds too weakly or not at all. In rev-vdW-DF2, 7 differences between them of over 0.2 eV (0.61 on average) were 25% off, and 100% had the right sign. So rev-vdW-DF2 missed our pass mark (0.2 eV and 25%, with differences under 50% off and 85% right in sign). Trends between faces are barely tested. No measured case had a halogen, a precursor or a large ligand, or was on Mo or a compound."], "this_network": {"fragments": 108, "steps": {"with a saddle": 136, "with no saddle on their lowest proposed path": 1, "with an estimated top": 3, "left out for want of a value": 1}, "layers": 14, "left_out": ["Al(acac)(CH3)2* → Al(CH3)2* + acac*"]}, "how_steps_are_given": "Each functional's list is the reaction energy and the barrier (electronic, in eV), and log10 of the rate constant per second at 200, 300 and 400 °C. All are for the bare face, and count from reactants that lie apart, so crowding changes them. A rate is the constant times each reactant's coverage, and a landing's is for one site at its dose's pressure. The bonds and the prefactor are rev-vdW-DF2's, and the prefactor goes with the electronic barrier at 300 °C. The lists of fastest steps rank only scissions, chosen transfers and desorption, and not additions or most other reverse steps, which may be faster.", "cycle": {"simulation": "rev-vdW-DF2's at 400 °C", "outcome": "no growth of Rh, with solid C favoured", "route": "A closed route for one unit of film, which doesn't run at any useful rate. It's pieced together from the commonest steps in any of that simulation's cycles, with a preference for taking up a co-reactant and for ordinary by-products. On balance this route takes up no Al(CH3)3.", "net": {"reaction": "Rh(acac)(cod)(g) → Rh(s) + 11/2 C2H2(g) + 2 CO(g) + 4 H2(g)", "electronic energy, and free energy at 200, 300 and 400 °C with each gas at 1 bar, in eV": {"rev-vdW-DF2": [16.73, 7.42, 5.79, 4.16], "r²SCAN+rVV10": [17.99, 8.68, 7.05, 5.41], "optB88-vdW": [16.29, 6.98, 5.36, 3.72], "RPBE": [14.72, 5.41, 3.78, 2.15]}, "agreement": "The functionals agree on the sign at 300 °C, where they differ by up to 3.27 eV, or 60% of its mean size.", "by_other_methods": {"about": "Enthalpy at 298 K, partly from measurement. The gases and the solid's free atoms are in each method, in Gaussians, with rev-vdW-DF2's vibrations. The atoms condense by their elements' measured enthalpies of sublimation (CRC Handbook, 2000), and a compound forms from its elements in rev-vdW-DF2. It has no spin–orbit coupling, whose lowering of a heavy atom would put deposition further downhill. No rate or simulation uses it. Against the tabulated enthalpies of 12 reductions of gaseous halides and oxides by H₂, the mean absolute error was 0.46 eV (20% of the mean size) in ωB97M-V, 0.55 (23%) in ωB97M(2) and 0.35 (15%) in CCSD(T). So ωB97M-V missed our pass mark (0.5 eV and 15%). On the 26 reactions by which the slabs' methods were checked, the mean absolute error was 0.72 eV (21% of the mean size) in ωB97M-V, 0.85 (25%) in ωB97M(2) and 0.32 (9.4%) in CCSD(T). On the 3 that burn ligands, the mean absolute error was 1.68 eV (2.7% of the mean size) in ωB97M-V, 1.68 (2.7%) in ωB97M(2) and 0.32 (2.1%) in CCSD(T) (on the 1 that gave a value). No scored case had Rh or Ir.", "enthalpy_at_25_°C_eV": {"CCSD(T)": 13.63, "ωB97M-V": 13.88, "ωB97M(2)": 14.22}}}, "doses": [{"dose": "Rh(acac)(cod)", "sum": "Rh(acac)(cod)(g) → Rh(s) + 11/2 C2H2(g) + 2 CO(g) + 4 H2(g)", "steps": [{"step": "Rh(acac)(cod)(g) → Rh(acac)(cod)*", "rev-vdW-DF2": [-3.26, 0.0, 3.7, 3.6, 3.6], "r²SCAN+rVV10": [-4.0, 0.0, 3.7, 3.6, 3.6], "optB88-vdW": [-3.23, 0.0, 3.7, 3.6, 3.6], "RPBE": [0.02, 0.02, -2.8, -2.8, -2.7]}, {"step": "Rh(acac)(cod)* → Rh(cyclo[CCH2CH2CHCHCH2CH2CH])(acac)* + H*", "rev-vdW-DF2": [-0.65, 0.1, 12.7, 12.8, 12.8], "r²SCAN+rVV10": [-0.77, 0.08, 13.0, 12.9, 12.9], "optB88-vdW": [-0.56, 0.17, 12.0, 12.2, 12.3], "RPBE": [-0.36, 0.21, 11.6, 11.8, 11.9], "bonds_at_the_saddle": "C–H 1.44 Å", "log10_prefactor": 13.6}, {"step": "Rh(cyclo[CCH2CH2CHCHCH2CH2CH])(acac)* → Rh(acac)* + cyclo[CCH2CH2CHCHCH2CH2CH]*", "note": "Its top is the highest of several saddles.", "rev-vdW-DF2": [0.29, 1.46, -0.7, 1.9, 3.7], "r²SCAN+rVV10": [0.21, 1.45, -0.7, 1.9, 3.7], "optB88-vdW": [0.37, 1.45, -0.6, 1.9, 3.7], "RPBE": [0.43, 1.62, -2.4, 0.4, 2.5], "bonds_at_the_saddle": "Rh–C 2.47 Å", "log10_prefactor": 14.7}, {"step": "cyclo[CCH2CH2CHCHCH2CH2CH]* → cyclo[CCH2CH2CHCHCH2CHCH]* + H*", "rev-vdW-DF2": [-0.59, 0.08, 12.9, 12.9, 12.9], "r²SCAN+rVV10": [-0.67, 0.03, 13.0, 13.1, 13.1], "optB88-vdW": [-0.52, 0.16, 12.0, 12.2, 12.3], "RPBE": [-0.45, 0.19, 11.7, 11.9, 12.0], "bonds_at_the_saddle": "C–H 1.37 Å", "log10_prefactor": 13.6}, {"step": "cyclo[CCH2CH2CHCHCH2CHCH]* → cyclo[CCH2CH2CHCCH2CHCH]* + H*", "rev-vdW-DF2": [-0.23, 0.29, 11.1, 11.5, 11.7], "r²SCAN+rVV10": [-0.29, 0.28, 11.2, 11.5, 11.8], "optB88-vdW": [-0.19, 0.34, 10.6, 11.0, 11.4], "RPBE": [-0.14, 0.37, 10.3, 10.8, 11.2], "bonds_at_the_saddle": "C–H 1.59 Å", "log10_prefactor": 14.0}, {"step": "cyclo[CCH2CH2CHCCH2CHCH]* → cyclo[CCH2CHCHCCH2CHCH]* + H*", "rev-vdW-DF2": [-0.2, 0.37, 10.1, 10.6, 10.9], "r²SCAN+rVV10": [-0.26, 0.35, 10.3, 10.7, 11.0], "optB88-vdW": [-0.15, 0.45, 9.3, 9.9, 10.3], "RPBE": [0.0, 0.55, 8.2, 9.0, 9.5], "bonds_at_the_saddle": "C–H 1.39 Å", "log10_prefactor": 13.8}, {"step": "cyclo[CCH2CHCHCCH2CHCH]* → cyclo[CCH2CHCHCCHCHCH]* + H*", "rev-vdW-DF2": [-0.11, 0.54, 8.7, 9.5, 10.0], "r²SCAN+rVV10": [-0.18, 0.53, 8.9, 9.6, 10.1], "optB88-vdW": [-0.05, 0.62, 7.8, 8.7, 9.4], "RPBE": [-0.03, 0.63, 7.8, 8.7, 9.4], "bonds_at_the_saddle": "C–H 1.57 Å", "log10_prefactor": 14.2}, {"step": "Rh(acac)* → Rh(CH3C(O)CHC(CH2)O)* + H*", "rev-vdW-DF2": [-0.39, 0.3, 10.7, 11.1, 11.4], "r²SCAN+rVV10": [-0.46, 0.26, 11.1, 11.5, 11.7], "optB88-vdW": [-0.33, 0.32, 10.5, 10.9, 11.2], "RPBE": [-0.24, 0.34, 10.3, 10.8, 11.1], "bonds_at_the_saddle": "C–H 1.40 Å", "log10_prefactor": 13.7}, {"step": "Rh(CH3C(O)CHC(CH2)O)* → Rh* + CH3C(O)CHC(CH2)O*", "rev-vdW-DF2": [0.05, 2.2, 4.0, 5.3], "r²SCAN+rVV10": [-0.01, 0.92, 3.0, 4.7, 5.8], "optB88-vdW": [0.04, 0.96, 2.4, 4.2, 5.5], "RPBE": [0.17, 1.09, 1.2, 3.2, 4.6], "bonds_at_the_saddle": "Rh–C 3.07 Å", "log10_prefactor": 12.7}, {"step": "cyclo[CCH2CHCHCCHCHCH]* → cyclo[CCHCHCHCCHCHCH]* + H*", "rev-vdW-DF2": [-0.14, 0.51, 9.0, 9.7, 10.2], "r²SCAN+rVV10": [-0.2, 0.5, 9.1, 9.8, 10.3], "optB88-vdW": [-0.08, 0.59, 8.1, 9.0, 9.6], "RPBE": [-0.05, 0.6, 8.0, 8.9, 9.5], "bonds_at_the_saddle": "C–H 1.55 Å", "log10_prefactor": 14.2}, {"step": "cyclo[CCHCHCHCCHCHCH]* → CHCHCCHCHCHCCH*", "rev-vdW-DF2": [-1.27, 0.71, 6.2, 7.5, 8.4], "r²SCAN+rVV10": [-1.43, 0.74, 5.9, 7.2, 8.1], "optB88-vdW": [-1.28, 0.74, 5.9, 7.2, 8.2], "RPBE": [-1.23, 0.77, 5.6, 7.0, 7.9], "bonds_at_the_saddle": "C–C 1.92 Å", "log10_prefactor": 13.8}, {"step": "CH3C(O)CHC(CH2)O* → CH2C(O)CHC(CH2)O* + H*", "rev-vdW-DF2": [-0.44, 0.26, 11.3, 11.6, 11.8], "r²SCAN+rVV10": [-0.57, 0.2, 12.0, 12.2, 12.3], "optB88-vdW": [-0.39, 0.34, 10.5, 10.9, 11.2], "RPBE": [-0.29, 0.38, 10.1, 10.6, 10.9], "bonds_at_the_saddle": "C–H 1.41 Å", "log10_prefactor": 13.9}, {"step": "CH2C(O)CHC(CH2)O* → CH2C(O)CHC(CH)O* + H*", "rev-vdW-DF2": [0.24, 0.77, 6.3, 7.6, 8.4], "r²SCAN+rVV10": [0.24, 0.81, 6.0, 7.2, 8.1], "optB88-vdW": [0.32, 0.86, 5.4, 6.8, 7.8], "RPBE": [0.25, 0.78, 6.3, 7.5, 8.4], "bonds_at_the_saddle": "C–H 1.61 Å", "log10_prefactor": 14.3}, {"step": "CHCHCCHCHCHCCH* → CHCHCCHCHCHCC* + H*", "rev-vdW-DF2": [0.21, 0.85, 5.4, 6.8, 7.8], "r²SCAN+rVV10": [0.11, 0.8, 5.8, 7.1, 8.1], "optB88-vdW": [0.27, 0.91, 4.7, 6.2, 7.3], "RPBE": [0.27, 0.9, 4.8, 6.3, 7.4], "bonds_at_the_saddle": "C–H 1.58 Å", "log10_prefactor": 14.2}, {"step": "CH2C(O)CHC(CH)O* → CH2C(O)CHC(C)O* + H*", "rev-vdW-DF2": [-0.04, 0.64, 8.2, 9.2, 9.9], "r²SCAN+rVV10": [-0.04, 0.69, 7.6, 8.7, 9.5], "optB88-vdW": [0.03, 0.71, 7.4, 8.6, 9.4], "RPBE": [-0.2, 0.48, 9.8, 10.6, 11.1], "bonds_at_the_saddle": "C–H 1.42 Å", "log10_prefactor": 14.8}, {"step": "CHCHCCHCHCHCC* → CHCCHCHCHCC* + CH*", "rev-vdW-DF2": [-0.53, 1.17, 2.0, 4.1, 5.5], "r²SCAN+rVV10": [-0.61, 1.2, 1.7, 3.8, 5.3], "optB88-vdW": [-0.42, 1.3, 0.6, 2.9, 4.5], "RPBE": [-0.49, 1.23, 1.3, 3.5, 5.0], "bonds_at_the_saddle": "C–C 1.65 Å", "log10_prefactor": 14.3}, {"step": "CH2C(O)CHC(C)O* → CH2C(O)CHCO* + C*", "rev-vdW-DF2": [-1.03, 0.89, 4.2, 5.8, 6.9], "r²SCAN+rVV10": [-1.3, 0.89, 4.2, 5.8, 6.9], "optB88-vdW": [-0.93, 0.95, 3.6, 5.3, 6.5], "RPBE": [-0.67, 1.0, 3.0, 4.8, 6.1], "bonds_at_the_saddle": "C–C 1.82 Å", "log10_prefactor": 13.6}, {"step": "CHCCHCHCHCC* → CCCHCHCHCC* + H*", "rev-vdW-DF2": [0.28, 0.92, 4.7, 6.2, 7.3], "r²SCAN+rVV10": [0.18, 0.88, 5.1, 6.5, 7.6], "optB88-vdW": [0.33, 0.98, 4.1, 5.7, 6.8], "RPBE": [0.34, 0.98, 4.1, 5.7, 6.9], "bonds_at_the_saddle": "C–H 1.58 Å", "log10_prefactor": 14.3}, {"step": "CCCHCHCHCC* → CCHCHCHCC* + C*", "rev-vdW-DF2": [-0.51, 1.48, -1.5, 1.2, 3.1], "r²SCAN+rVV10": [-0.55, 1.61, -2.9, 0.0, 2.1], "optB88-vdW": [-0.46, 1.43, -1.0, 1.6, 3.5], "RPBE": [-0.69, 1.08, 2.7, 4.7, 6.1], "bonds_at_the_saddle": "C–C 1.91 Å", "log10_prefactor": 14.2}, {"step": "CH2C(O)CHCO* → CHC(O)CHCO* + H*", "rev-vdW-DF2": [0.38, 0.96, 4.5, 6.1, 7.2], "r²SCAN+rVV10": [0.39, 1.02, 3.9, 5.6, 6.7], "optB88-vdW": [0.45, 1.05, 3.6, 5.3, 6.5], "RPBE": [0.35, 0.94, 4.8, 6.3, 7.3], "bonds_at_the_saddle": "C–H 1.59 Å", "log10_prefactor": 14.5}, {"step": "CHC(O)CHCO* → CC(O)CHCO* + H*", "rev-vdW-DF2": [0.04, 0.68, 7.7, 8.8, 9.6], "r²SCAN+rVV10": [0.02, 0.72, 7.3, 8.5, 9.3], "optB88-vdW": [0.1, 0.74, 7.0, 8.3, 9.1], "RPBE": [-0.12, 0.53, 9.3, 10.1, 10.7], "bonds_at_the_saddle": "C–H 1.46 Å", "log10_prefactor": 14.8}, {"step": "CC(O)CHCO* → OCCHCO* + C*", "rev-vdW-DF2": [-0.56, 0.8, 5.5, 7.0, 8.0], "r²SCAN+rVV10": [-0.67, 0.82, 5.3, 6.8, 7.9], "optB88-vdW": [-0.52, 0.84, 5.2, 6.7, 7.8], "RPBE": [-0.46, 0.9, 4.5, 6.1, 7.3], "bonds_at_the_saddle": "C–C 2.14 Å", "log10_prefactor": 14.0}, {"step": "CCHCHCHCC* → CCCHCHCC* + H*", "rev-vdW-DF2": [-0.16, 0.51, 8.7, 9.4, 9.9], "r²SCAN+rVV10": [-0.34, 0.38, 10.0, 10.5, 10.9], "optB88-vdW": [-0.03, 0.66, 7.1, 8.1, 8.8], "RPBE": [0.14, 0.81, 5.5, 6.7, 7.6], "bonds_at_the_saddle": "C–H 1.55 Å", "log10_prefactor": 13.9}, {"step": "CCCHCHCC* → CCHCHCC* + C*", "rev-vdW-DF2": [-0.12, 1.32, 0.1, 2.5, 4.2], "r²SCAN+rVV10": [-0.11, 1.41, -0.8, 1.7, 3.5], "optB88-vdW": [-0.09, 1.33, 0.0, 2.4, 4.1], "RPBE": [-0.21, 1.23, 1.1, 3.3, 4.9], "bonds_at_the_saddle": "C–C 1.92 Å", "log10_prefactor": 14.1}, {"step": "CCHCHCC* → CCHCHC* + C*", "rev-vdW-DF2": [-1.08, 0.86, 3.5, 5.0, 6.1], "r²SCAN+rVV10": [-1.31, 0.79, 4.2, 5.6, 6.6], "optB88-vdW": [-0.9, 2.1, 3.8, 5.1], "RPBE": [-0.89, 2.1, 3.9, 5.1], "bonds_at_the_saddle": "C–C 1.81 Å", "log10_prefactor": 12.5}, {"step": "OCCHCO* → CHCO* + CO*", "rev-vdW-DF2": [-0.97, 0.23, 11.4, 11.8, 12.1], "r²SCAN+rVV10": [-0.96, 0.31, 10.6, 11.2, 11.5], "optB88-vdW": [-0.96, 0.26, 11.1, 11.6, 11.9], "RPBE": [-1.18, 0.07, 13.0, 13.1, 13.1], "bonds_at_the_saddle": "C–C 1.78 Å", "log10_prefactor": 13.9}, {"step": "CCHCHC* → CHCHC* + C*", "rev-vdW-DF2": [0.09, 1.32, -0.6, 1.8, 3.5], "r²SCAN+rVV10": [-0.02, 1.3, -0.4, 1.9, 3.6], "optB88-vdW": [0.11, 1.35, -0.9, 1.6, 3.3], "RPBE": [0.13, 1.38, -1.2, 1.3, 3.0], "bonds_at_the_saddle": "C–C 1.78 Å", "log10_prefactor": 13.4}, {"step": "CHCHC* → C2H2* + C*", "rev-vdW-DF2": [-1.18, 0.28, 10.6, 11.0, 11.3], "r²SCAN+rVV10": [-1.29, 0.26, 10.9, 11.2, 11.5], "optB88-vdW": [-1.09, 0.41, 9.1, 9.8, 10.3], "RPBE": [-1.07, 0.4, 9.3, 10.0, 10.4], "bonds_at_the_saddle": "C–C 1.74 Å", "log10_prefactor": 13.5}, {"step": "CHCO* → CO* + CH*", "rev-vdW-DF2": [-1.21, 0.3, 10.0, 10.5, 10.9], "r²SCAN+rVV10": [-1.34, 0.27, 10.3, 10.7, 11.1], "optB88-vdW": [-1.17, 0.36, 9.4, 10.0, 10.4], "RPBE": [-1.23, 0.3, 10.0, 10.5, 10.8], "bonds_at_the_saddle": "C–C 1.59 Å", "log10_prefactor": 13.1}, {"step": "CO* → CO(g)", "times": "2", "rev-vdW-DF2": [2.12, 2.12, -6.1, -2.3, 0.3], "r²SCAN+rVV10": [2.33, 2.33, -8.4, -4.2, -1.3], "optB88-vdW": [2.06, 2.06, -5.5, -1.8, 0.7], "RPBE": [1.66, 1.66, -1.3, 1.7, 3.7], "log10_prefactor": 16.3}, {"step": "CH* → C* + H*", "times": "2", "rev-vdW-DF2": [-0.2, 0.64, 7.6, 8.6, 9.3], "r²SCAN+rVV10": [-0.31, 0.61, 8.0, 9.0, 9.6], "optB88-vdW": [-0.14, 0.74, 6.7, 7.8, 8.7], "RPBE": [-0.11, 0.73, 6.7, 7.9, 8.7], "bonds_at_the_saddle": "C–H 1.39 Å", "log10_prefactor": 14.3}, {"step": "2 C* → C2*", "times": "9/2", "rev-vdW-DF2": [1.88, 2.67, -15.5, -10.6, -7.1], "r²SCAN+rVV10": [2.01, 2.8, -16.9, -11.7, -8.0], "optB88-vdW": [1.68, 2.59, -14.7, -9.9, -6.5], "RPBE": [1.75, 2.6, -14.7, -9.9, -6.5], "bonds_at_the_saddle": "C–C 1.80 Å", "log10_prefactor": 12.9}, {"step": "C2* + H* → CHC*", "times": "9/2", "rev-vdW-DF2": [-0.84, 0.66, 5.7, 6.9, 7.8], "r²SCAN+rVV10": [-0.73, 0.76, 4.6, 6.1, 7.1], "optB88-vdW": [-0.82, 0.67, 5.6, 6.8, 7.7], "RPBE": [-0.9, 0.65, 5.8, 7.0, 7.8], "bonds_at_the_saddle": "C–H 1.63 Å", "log10_prefactor": 12.7}, {"step": "CHC* + H* → C2H2*", "times": "9/2", "rev-vdW-DF2": [-0.09, 0.69, 5.5, 6.8, 7.7], "r²SCAN+rVV10": [0.01, 0.76, 4.8, 6.2, 7.2], "optB88-vdW": [-0.17, 0.69, 5.4, 6.7, 7.7], "RPBE": [-0.16, 0.68, 5.6, 6.9, 7.8], "bonds_at_the_saddle": "C–H 1.54 Å", "log10_prefactor": 12.8}, {"step": "C2H2* → C2H2(g)", "times": "11/2", "rev-vdW-DF2": [3.34, 3.34, -18.3, -12.1, -7.8], "r²SCAN+rVV10": [3.66, 3.66, -21.6, -14.9, -10.2], "optB88-vdW": [3.2, 3.2, -16.8, -10.9, -6.8], "RPBE": [2.56, 2.56, -9.9, -5.3, -2.0], "log10_prefactor": 17.2}, {"step": "2 H* → H2*, with no saddle by assumption", "times": "4", "note": "Many starts of H2* fell apart as they relaxed on the learned potential PET-MAD, so the simulation lets it split and rejoin with no saddle, beside any path that has one. DFT didn't test that.", "reaction_energy_eV": {"r²SCAN+rVV10": 1.2, "optB88-vdW": 0.89, "RPBE": 0.8}}, {"step": "H2* → H2(g)", "times": "4", "rev-vdW-DF2": [0.05, 0.05, 11.3, 11.2, 11.2], "r²SCAN+rVV10": [0.08, 0.08, 11.0, 11.0, 11.0], "optB88-vdW": [0.07, 0.07, 11.1, 11.1, 11.1], "RPBE": [-0.05, 0.0, 12.4, 12.1, 11.9], "log10_prefactor": 11.7}, {"step": "Rh* → Rh(s)", "reaction_energy_eV": {"rev-vdW-DF2": -0.83, "r²SCAN+rVV10": -0.84, "optB88-vdW": -0.76, "RPBE": -0.67}}]}]}, "competing_reactions": {"fastest_steps_of_each_reactant_and_ligand": {"Rh(acac)(cod)*": [{"step": "Rh(acac)(cod)* → Rh(cyclo[CCH2CH2CHCHCH2CH2CH])(acac)* + H*", "values": "as above"}, {"step": "Rh(acac)(cod)* → Rh(cyclo[CH2CH2CHCHCH2CHCHCH])(acac)* + H*", "rev-vdW-DF2": [-0.25, 0.5, 8.8, 9.5, 10.0], "r²SCAN+rVV10": [-0.38, 0.47, 9.1, 9.7, 10.2], "optB88-vdW": [-0.12, 0.6, 7.7, 8.6, 9.2], "RPBE": [0.14, 0.79, 5.8, 7.0, 7.9], "bonds_at_the_saddle": "C–H 1.50 Å", "log10_prefactor": 13.9}, {"step": "Rh(acac)(cod)* → Rh(CH3C(O)CHC(CH2)O)(cod)* + H*", "rev-vdW-DF2": [-0.3, 0.57, 8.0, 8.7, 9.3], "r²SCAN+rVV10": [-0.35, 0.49, 8.8, 9.4, 9.9], "optB88-vdW": [-0.28, 0.64, 7.2, 8.1, 8.7], "RPBE": [-0.33, 0.88, 4.7, 6.0, 7.0], "bonds_at_the_saddle": "C–H 1.48 Å", "log10_prefactor": 13.7}, {"step": "Rh(acac)(cod)* → Rh(acac)(cod)(g)", "rev-vdW-DF2": [3.26, 3.26, -15.6, -9.4, -5.1], "r²SCAN+rVV10": [4.0, 4.0, -23.5, -15.9, -10.7], "optB88-vdW": [3.23, 3.23, -15.3, -9.2, -4.9], "RPBE": [-0.02, 0.0, 13.0, 13.1, 13.1], "log10_prefactor": 19.3}], "Al(CH3)3*": [{"step": "Al(CH3)3* → Al(CH3)2* + CH3*", "rev-vdW-DF2": [-0.2, 0.03, 13.0, 13.1, 13.1], "r²SCAN+rVV10": [-0.18, 0.08, 13.0, 13.1, 13.1], "optB88-vdW": [-0.2, 0.01, 13.0, 13.1, 13.1], "RPBE": [-0.26, 0.0, 13.0, 13.1, 13.1], "bonds_at_the_saddle": "Al–C 2.79 Å", "log10_prefactor": 13.4}, {"step": "Al(CH3)3* → Al(CH3)* + 2 CH3*, with no saddle by assumption", "note": "Many starts of Al(CH3)3* fell apart as they relaxed on the learned potential PET-MAD, so the simulation lets it split and rejoin with no saddle, beside any path that has one. DFT didn't test that.", "reaction_energy_eV": {"rev-vdW-DF2": -0.93, "r²SCAN+rVV10": -0.89, "optB88-vdW": -0.9, "RPBE": -1.06}}, {"step": "Al(CH3)3* → Al(CH3)3(g)", "rev-vdW-DF2": [2.33, 2.33, -5.1, -0.9, 2.0], "r²SCAN+rVV10": [2.85, 2.85, -10.7, -5.5, -1.9], "optB88-vdW": [2.2, 2.2, -3.7, 0.3, 3.0], "RPBE": [0.78, 0.78, 11.5, 12.8, 13.1], "log10_prefactor": 19.6}], "acac*": [{"step": "acac* → CH3C(O)CHC(CH2)O* + H*", "rev-vdW-DF2": [-0.43, 0.29, 10.1, 10.4, 10.6], "r²SCAN+rVV10": [-0.61, 0.18, 11.2, 11.3, 11.4], "optB88-vdW": [-0.36, 0.39, 9.0, 9.5, 9.8], "RPBE": [-0.03, 0.65, 6.2, 7.2, 7.9], "bonds_at_the_saddle": "C–H 1.43 Å", "log10_prefactor": 12.9}], "cod*": [{"step": "cod* → cyclo[CH2CH2CHCHCH2CHCHCH]* + H*", "rev-vdW-DF2": [-0.54, 0.13, 12.2, 12.3, 12.3], "r²SCAN+rVV10": [-0.64, 0.08, 12.7, 12.7, 12.7], "optB88-vdW": [-0.49, 0.21, 11.4, 11.6, 11.8], "RPBE": [-0.41, 0.23, 11.1, 11.4, 11.6], "bonds_at_the_saddle": "C–H 1.36 Å", "log10_prefactor": 13.4}, {"step": "cod* → cyclo[CCH2CH2CHCHCH2CH2CH]* + H*", "rev-vdW-DF2": [-0.37, 0.37, 10.5, 10.9, 11.1], "r²SCAN+rVV10": [-0.52, 0.25, 11.7, 11.9, 12.0], "optB88-vdW": [-0.24, 0.53, 8.7, 9.4, 9.9], "RPBE": [-0.18, 0.58, 8.2, 9.0, 9.5], "bonds_at_the_saddle": "C–H 1.48 Å", "log10_prefactor": 14.1}, {"step": "cod* → cod(g)", "rev-vdW-DF2": [2.36, 2.36, -7.3, -2.9, 0.2], "r²SCAN+rVV10": [2.82, 2.82, -12.2, -6.9, -3.2], "optB88-vdW": [2.28, 2.28, -6.4, -2.1, 0.9], "RPBE": [0.3, 0.3, 13.0, 13.1, 13.1], "log10_prefactor": 17.9}], "CH3*": [{"step": "CH3* → CH2* + H*", "rev-vdW-DF2": [-0.22, 0.34, 10.2, 10.7, 11.0], "r²SCAN+rVV10": [-0.33, 0.34, 10.2, 10.7, 11.1], "optB88-vdW": [-0.08, 0.37, 9.9, 10.4, 10.8], "RPBE": [-0.04, 0.38, 9.7, 10.3, 10.7], "bonds_at_the_saddle": "C–H 1.66 Å", "log10_prefactor": 13.7}, {"step": "CH3* → CH3(g)", "rev-vdW-DF2": [2.21, 2.21, -6.4, -2.5, 0.2], "r²SCAN+rVV10": [2.2, 2.2, -6.3, -2.4, 0.3], "optB88-vdW": [2.13, 2.13, -5.6, -1.8, 0.8], "RPBE": [1.59, 1.59, 0.2, 3.0, 4.9], "log10_prefactor": 16.9}]}, "the_precursor_alone": {"about": "One dose and purge of the precursor on the clean face at 400 °C, in rev-vdW-DF2's simulation.", "gases_given_off_less_taken_up_per_nm2": {"H2(g)": 8.9, "CO(g)": 2.0, "Rh(acac)(cod)(g)": -1.0}, "left_on_each_nm2": {"C*": 6.4, "CCCHCHCC*": 0.74, "CCHCHCC*": 0.068}, "one_of_its_routes": "Rh(acac)(cod)(g) → Rh(s) + CCCHCHCC* + 2 CO(g) + 17/2 H2(g) + 5 C*", "steps": [{"step": "Rh(acac)(cod)(g) → Rh(acac)(cod)*", "values": "as above"}, {"step": "Rh(acac)(cod)* → Rh(cod)* + acac*", "rev-vdW-DF2": [-0.29, 0.53, 7.5, 8.6, 9.3], "r²SCAN+rVV10": [-0.17, 0.67, 6.0, 7.3, 8.2], "optB88-vdW": [-0.32, 0.43, 8.6, 9.5, 10.1], "RPBE": [-0.85, 0.0, 13.0, 13.1, 13.1], "bonds_at_the_saddle": "Rh–O 3.32 Å", "log10_prefactor": 13.2}, {"step": "Rh(cod)* → Rh(cyclo[CCH2CH2CHCHCH2CH2CH])* + H*", "rev-vdW-DF2": [-0.18, 0.39, 10.0, 10.3, 10.5], "r²SCAN+rVV10": [-0.38, 0.24, 11.6, 11.6, 11.7], "optB88-vdW": [0.01, 0.59, 7.9, 8.6, 9.1], "RPBE": [0.41, 0.97, 3.8, 5.2, 6.2], "bonds_at_the_saddle": "C–H 1.44 Å", "log10_prefactor": 13.7}, {"step": "Rh(cyclo[CCH2CH2CHCHCH2CH2CH])* → Rh* + cyclo[CCH2CH2CHCHCH2CH2CH]*", "rev-vdW-DF2": [0.19, 1.6, 3.7, 5.1], "r²SCAN+rVV10": [0.12, 1.14, 1.8, 3.9, 5.3], "optB88-vdW": [0.19, 1.1, 2.3, 4.3, 5.6], "RPBE": [0.47, 1.44, -1.3, 1.3, 3.1], "bonds_at_the_saddle": "Rh–C 2.63 Å", "log10_prefactor": 13.9}, {"step": "cyclo[CCH2CH2CHCHCH2CH2CH]* → cyclo[CCH2CH2CHCHCH2CHCH]* + H*", "values": "as above"}, {"step": "cyclo[CCH2CH2CHCHCH2CHCH]* → cyclo[CCH2CH2CHCCH2CHCH]* + H*", "values": "as above"}, {"step": "cyclo[CCH2CH2CHCCH2CHCH]* → cyclo[CCH2CHCHCCH2CHCH]* + H*", "values": "as above"}, {"step": "cyclo[CCH2CHCHCCH2CHCH]* → cyclo[CCH2CHCHCCHCHCH]* + H*", "values": "as above"}, {"step": "cyclo[CCH2CHCHCCHCHCH]* → cyclo[CCHCHCHCCHCHCH]* + H*", "values": "as above"}, {"step": "cyclo[CCHCHCHCCHCHCH]* → CHCHCCHCHCHCCH*", "values": "as above"}, {"step": "acac* → CH3C(O)CHC(CH2)O* + H*", "values": "as above"}, {"step": "CH3C(O)CHC(CH2)O* → CH2C(O)CHC(CH2)O* + H*", "values": "as above"}, {"step": "CH2C(O)CHC(CH2)O* → CH2C(O)CHC(CH)O* + H*", "values": "as above"}, {"step": "CHCHCCHCHCHCCH* → CHCHCCHCHCHCC* + H*", "values": "as above"}, {"step": "CH2C(O)CHC(CH)O* → CH2C(O)CHC(C)O* + H*", "values": "as above"}, {"step": "CHCHCCHCHCHCC* → CHCCHCHCHCC* + CH*", "values": "as above"}, {"step": "CH2C(O)CHC(C)O* → CH2C(O)CHCO* + C*", "values": "as above"}, {"step": "CHCCHCHCHCC* → CCCHCHCHCC* + H*", "values": "as above"}, {"step": "CCCHCHCHCC* → CCHCHCHCC* + C*", "values": "as above"}, {"step": "CH2C(O)CHCO* → CHC(O)CHCO* + H*", "values": "as above"}, {"step": "CHC(O)CHCO* → CC(O)CHCO* + H*", "values": "as above"}, {"step": "CC(O)CHCO* → OCCHCO* + C*", "values": "as above"}, {"step": "CCHCHCHCC* → CCCHCHCC* + H*", "values": "as above"}, {"step": "OCCHCO* → CHCO* + CO*", "values": "as above"}, {"step": "CHCO* → CO* + CH*", "values": "as above"}, {"step": "CO* → CO(g)", "times": "2", "values": "as above"}, {"step": "CH* → C* + H*", "times": "2", "values": "as above"}, {"step": "2 H* → H2*, with no saddle by assumption", "times": "17/2", "values": "as above"}, {"step": "H2* → H2(g)", "times": "17/2", "values": "as above"}, {"step": "Rh* → Rh(s)", "values": "as above"}]}, "by_thermodynamics": {"about": "Each reactant's most favourable overall reaction by itself or with the film, whatever its rate, among the calculated solids and this network's gases, by rev-vdW-DF2's free energy at 300 °C.", "Rh(acac)(cod)": {"reaction": "Rh(acac)(cod)(g) → Rh(s) + 29/4 C(s) + CO2(g) + 19/4 CH4(g)", "electronic energy, and free energy at 200, 300 and 400 °C with each gas at 1 bar, in eV": {"rev-vdW-DF2": [-4.42, -7.87, -8.51, -9.13], "r²SCAN+rVV10": [-4.42, -7.87, -8.51, -9.14], "optB88-vdW": [-4.48, -7.93, -8.57, -9.19], "RPBE": [-4.36, -7.81, -8.45, -9.07]}, "agreement": "The functionals agree on the sign at 300 °C, where they differ by up to 0.12 eV, or 1% of its mean size."}, "Al(CH3)3": {"reaction": "Rh(s) + Al(CH3)3(g) → RhAl(s) + 3/4 C(s) + 9/4 CH4(g)", "electronic energy, and free energy at 200, 300 and 400 °C with each gas at 1 bar, in eV": {"rev-vdW-DF2": [-3.41, -3.72, -3.79, -3.85], "r²SCAN+rVV10": [-3.62, -3.93, -4.0, -4.06], "optB88-vdW": [-3.25, -3.56, -3.63, -3.69], "RPBE": [-3.27, -3.58, -3.65, -3.71]}, "agreement": "The functionals agree on the sign at 300 °C, where they differ by up to 0.37 eV, or 10% of its mean size."}}, "decomposition_in_the_gas": {"method": "Single points in Gaussian bases in our DFT code, on PBE0-D3(BJ) structures, for the single steps that a search with the learned potential OrbMol-v2 found likeliest. Saddles have transition-state theory's rates, and bonds that break without one a ceiling, from rejoining at every collision. The rates are for 10 Pa of the vapour in 100 Pa of N2, and are forward ones alone, so less is lost where the products rejoin. Surfaces, chains and routes of several steps aren't counted, and can be far faster. Against 5 measured rates of silanes' and aluminium alkyls' eliminations at high pressure, the rates were off by a mean factor of 18.1 in ωB97M-V, 19.8 in PBE0-D3(BJ) and 86.0 in r²SCAN-D4. As free-energy barriers, in ωB97M-V, 8 differences between them of over 0.2 eV (0.68 on average) were 29% off, and 100% had the right sign. So ωB97M-V missed our pass mark (tenfold, with differences under 50% off and 85% right in sign). No transition metal's rate was checked, nor the slowing at low pressure. These rates aren't in the simulation.", "Rh(acac)(cod)": {"fastest_at_400_°C": "Rh(acac)(cod) → Rh(CH3)(cod) + CH3C(O)CHCO", "doubts": ["A cyclic diene can pass its hydrogens to the metal and on to another ligand, or lose them as H2, in several steps, which the total lacks."], "log10 of a ceiling on the calculated channels' forward rate per second at 200, 300 and 400 °C": {"ωB97M-V": [-12.1, -6.2, -2.0], "PBE0-D3(BJ)": [-12.2, -6.2, -2.1], "r²SCAN-D4": [-12.0, -6.1, -1.9], "ωB97M(2)": [-13.1, -7.0, -2.7], "CCSD(T)": [-12.6, -6.6, -2.4]}}, "Al(CH3)3": {"fastest_at_400_°C": "Al(CH3)3 → Al(CH3)2 + CH3", "log10 of a ceiling on the calculated channels' forward rate per second at 200, 300 and 400 °C": {"ωB97M-V": [-21.6, -14.8, -9.9], "PBE0-D3(BJ)": [-18.9, -12.6, -8.1], "r²SCAN-D4": [-17.6, -11.4, -7.1], "ωB97M(2)": [-21.1, -14.3, -9.6], "CCSD(T)": [-20.3, -13.7, -9.0]}}}}, "simulated_growth": {"about": "Simulated every 25 °C. Growth is the metal's atoms a nm² in the last cycle, and counts from 0.15. It's unlimited, as in chemical vapour deposition, if it's over 30 or if a dose of the precursor by itself still deposits over a quarter as much after 200 to 1,900 s of it, on the shared steps, which lack any traps or routes that this cycle's add. That deposit may then still be changing, by tenfold or more. What one reactant deposits otherwise is named at about that share, and etching is a net loss of the metal. Such rates assume an endless supply of gas. Self-limited growth needn't be saturated, since the cycle may clear the residues that stop a reactant by itself. A window is where growth is self-limited, the metal's share of the deposit is within 9 at.% of the film's, the precursor doesn't go on depositing with its residues, and no foreign solid is named. One is named only if it's favoured at the end of every dose (in unlimited growth, of the precursor's), among the elements and the incomplete set of compounds, nearly all binary, that were calculated. The face also has to hold over one atom a nm² of each of its foreign elements, even if only in whole ligands, so a solid may be favoured within a window too. Of several, the one that gains most for each of its atoms is named, though another may be more stable. All four functionals put every checked deposition from a halide, a carbonyl or RuO4 too far uphill, by about half of its enthalpy's mean size, so a lack of growth, or etching, may be false even where they agree.", "doubt": "The precursor's carbon has no sink in the model's main runs, so any that stays shuts the face, and limits the growth by assumption. A lack of deposition by the precursor alone, or a window's upper end, is therefore no sign that it's stable. In the other limit, if its carbon can also become graphite with no barrier, which may be too easy, the precursor alone first goes on depositing at 275 °C in rev-vdW-DF2. Only bare C atoms and chains become graphite, so any other fragments can jam the face, and delay that by over 100 K.", "rev-vdW-DF2": {"outcomes": {"50 to 650 °C": "no growth of Rh, with solid C favoured"}, "°C": [100, 150, 200, 250, 300, 350, 400], "Rh in a cycle": [0, 0, 0, 0, 0, 0, 0], "Rh from the precursor alone, with no sink for its carbon": [0, 0, 0, 0, 0, 0, 0], "Rh from the precursor alone, if its residues can form solids, and its carbon graphite, with no barrier": [0, 0.0052, 0, 0.043, 2.4, 7.3, 62], "C left in broken ligands by its first dose": [18, 17, 14, 14, 13, 12, 11], "at_400_°C_where_the_cycles_give_no_growth": {"left_on_each_nm2": {"Al*": 12, "Al(CH3)*": 7.9, "C*": 7.5, "CCHCHCC*": 1.1}}}, "r²SCAN+rVV10": {"outcomes": {"50 to 650 °C": "no growth of Rh, with solid C favoured"}, "°C": [100, 150, 200, 250, 300, 350, 400], "Rh in a cycle": [0, 0, 0, 0, 0, 0, 0], "Rh from the precursor alone, with no sink for its carbon": [0, 0, 0, 0, 0, 0, 0], "Rh from the precursor alone, if its residues can form solids, and its carbon graphite, with no barrier": [0, 0, 0, 0, 0.099, 2.2, 7.6], "C left in broken ligands by its first dose": [18, 20, 19, 16, 16, 15, 14], "at_400_°C_where_the_cycles_give_no_growth": {"left_on_each_nm2": {"Al*": 12, "C*": 11, "Al(CH3)*": 8.6, "CCCHCHCC*": 0.69}}}, "optB88-vdW": {"outcomes": {"50 to 650 °C": "no growth of Rh, with solid C favoured"}, "°C": [100, 150, 200, 250, 300, 350, 400], "Rh in a cycle": [0, 0, 0, 0, 0, 0, 0], "Rh from the precursor alone, with no sink for its carbon": [0, 0, 0, 0, 0, 0, 0], "Rh from the precursor alone, if its residues can form solids, and its carbon graphite, with no barrier": [0.0051, 0.0061, 0, 0, 2.8, 6.3, 43], "still_changing_in_the_last_cycle": "625 to 650 °C", "C left in broken ligands by its first dose": [19, 21, 16, 16, 16, 15, 15], "at_400_°C_where_the_cycles_give_no_growth": {"left_on_each_nm2": {"Al*": 12, "Al(CH3)*": 8.2, "C*": 4.9, "CCCHCHCC*": 1.3}}}, "RPBE": {"outcomes": {"50 to 650 °C": "no growth of Rh, with solid C favoured"}, "°C": [100, 150, 200, 250, 300, 350, 400], "Rh in a cycle": [0, 0, 0, 0, 0, 0, 0], "Rh from the precursor alone, with no sink for its carbon": [0, 0, 0, 0, 0, 0, 0], "Rh from the precursor alone, if its residues can form solids, and its carbon graphite, with no barrier": [0, 0, 0, 0, 0, 0, 0], "C left in broken ligands by its first dose": [0.38, 0.33, 0.29, 0.26, 0.26, 0.27, 0.28], "at_400_°C_where_the_cycles_give_no_growth": {"left_on_each_nm2": {"C*": 12, "Al*": 11, "Al(CH3)*": 6.9}}}, "rev-vdW-DF2, if every adsorbate crowds every other": {"50 to 650 °C": "no growth of Rh, with solid C favoured"}}, "one_simulated_cycle": {"about": "Cycle 100 of rev-vdW-DF2's simulation at 400 °C, on each nm². Only the largest amounts are given.", "doses": [{"dose": "Rh(acac)(cod)", "gases_given_off_less_taken_up": {}, "left_after_its_purge": {"Al*": 12, "Al(CH3)*": 7.8, "C*": 7.5, "CCHCHCC*": 1.1, "CCCHCHCC*": 0.92}}, {"dose": "Al(CH3)3", "gases_given_off_less_taken_up": {}, "left_after_its_purge": {"Al*": 12, "Al(CH3)*": 7.9, "C*": 7.5, "CCHCHCC*": 1.1, "CCCHCHCC*": 0.92}}]}, "simulated_window_up_to_400_°C": {"rev-vdW-DF2": "none", "r²SCAN+rVV10": "none", "optB88-vdW": "none", "RPBE": "none", "agreement": "No functional has one.", "rev-vdW-DF2, if every adsorbate crowds every other": "none", "rev-vdW-DF2, if the steps whose tops weren't found have no barrier": "none"}}